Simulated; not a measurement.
{"material": "amorphous SiO₂/largely crystalline HfO₂ with an oxide layer of Mo", "family": "dipole layers between amorphous silica and largely crystalline hafnia", "design": {"dopant": "Mo", "codopant": null, "share": 50}, "added_cations_1e14_per_cm2": {"Mo": 7.26}, "method": "Learned potentials made this structure. NEP89 quenched the two films, and PET-MAD relaxed them, and then, with every mass set to 25 u, melted the middle of the stack at 5000 K, held it at 3200 K for 4.5 ps, cooled it to 1400 K in 9 ps and then to 100 K, and relaxed it. r²SCAN at 500 eV (PAW, Γ point, dipole correction) then relaxed it for up to 12 steps, towards 0.12 eV/Å. Atoms tagged 0 stayed where the potentials put them, and those tagged 2 moved as one body. The undoped stacks' and crystalline oxides' values were calculated beforehand in the DFT code, with the same PAW files. A threshold shift is the vacuum step of a blank, which is the same stack with a layer of HfO₂, less this stack's.", "check_against_measurements": "This method missed its check: for six elements, differences between mean shifts were 0.32 V off, where 0.25 was allowed and predicting no change gives 0.44. That supports a large change's direction, and not its size. The other quantities are unchecked. No measured shift was compared for Mo.", "limits": "There is no silicon channel, gate metal or fixed charge, and the layer was put at the interface by hand. The potentials have no explicit long-range electrostatics. PET-MAD's energies favour large dipoles more than r²SCAN's do, so it probably exaggerates differences between layers. The slab's free faces can set its gap. The melt's height is fixed by an assumed volume for each oxide, which the added thickness mostly repeats.", "note": "This is one small glass. Its step scatters from glass to glass by 0.6 to 1.2 V, depending on the layer, so only the mean of many is a prediction. A state's shares are as the DFT code divides it among the atoms, and another division would give other shares.", "zero_of_the_shifts": "The blank only adds HfO₂ to HfO₂, which should shift nothing, yet its vacuum step lies 0.26 ± 0.05 V from that of the stack with no layer, for an unknown cause. So the zero of these shifts is unsure by about that much, and those from the blank were mostly more negative than the measured ones. This layer's mean shift is negative from the blank and positive from the stack with no layer, so the calculation doesn't show which way it moves a threshold.", "threshold_shift_of_all_cells_V": {"mean": -0.252, "standard_error": 0.083, "cells": 124, "mean_from_the_stack_with_no_layer": 0.008}, "r2SCAN": {"vacuum_step_hafnia_less_silica_eV": -0.798, "slab_gap_eV": 1.768, "highest_filled_state_shares": {"Si": 0.0, "O": 0.94, "Hf": 0.06, "Mo": 0.0}, "lowest_empty_state_shares": {"Si": 0.03, "O": 0.36, "Hf": 0.0, "Mo": 0.6}, "threshold_shift_V": -0.362, "largest_force_left_eV_per_angstrom": 0.117, "dopants": {"Mo": {"effective_coordination_number": 3.98, "oxygen_bond_angstrom": 1.793, "share_of_its_oxygens_on_Si": 0.21, "share_of_its_oxygens_on_Hf": 0.52}}, "Si_O_Si_bridges": 43, "oxygens_on_one_Si": 10, "O_O_bonds": 0}, "structure_from_the_learned_potentials": {"cell_angstrom": [10.5, 10.5, 31.0], "elements": "Si Si O O Si O Si O Si Si O O O O O O Si O O Si O O Si O O O O O Si O O O O Si O O Si Si O O Si O Si Si O O Si Si O O O O O O Si O O O O O O O Si O O Si O Si Si O O Si O O O O O O Hf O Hf O O O Hf O O O O O O O Hf O O Hf O O O Hf O Hf Hf Hf Hf O Hf O Hf Hf O Hf O O O O O Hf O O Hf Hf O O Hf Hf O O O O O O O O O Hf Hf O O O Hf O Hf Hf O O O O O O Mo O O O O Mo O O O O Mo O O O O O Mo O O Mo O O Mo Mo Mo O", "tags": "01010000111000011101111001001111111001100001110001010110001110011110111022211112211121111122122211112122122121122121211221212111121112221121111211111111111111111111111111111111", "positions_angstrom": [[4.026, 0.804, 5.976], [7.972, 3.925, 11.164], [7.85, 9.579, 5.13], [7.471, 6.806, 9.887], [6.425, 9.243, 5.888], [7.815, 1.216, 8.344], [9.622, 6.257, 5.805], [5.628, 2.714, 8.624], [4.366, 7.772, 10.576], [0.396, 1.302, 12.332], [3.62, 1.013, 15.35], [0.784, 2.546, 5.285], [5.471, 4.987, 5.336], [0.204, 5.222, 5.105], [9.85, 6.064, 7.424], [5.069, 7.509, 9.141], [6.993, 2.22, 9.266], [2.07, 9.545, 8.827], [6.724, 6.075, 7.397], [6.236, 6.369, 8.927], [7.891, 3.546, 9.577], [3.231, 3.74, 9.916], [9.373, 3.097, 14.297], [9.876, 7.841, 5.458], [8.093, 5.905, 5.296], [2.782, 7.855, 10.506], [2.8, 4.302, 5.224], [1.184, 4.244, 7.298], [8.167, 6.734, 11.371], [6.561, 1.389, 10.593], [0.567, 4.29, 9.634], [1.886, 1.759, 9.309], [4.013, 2.868, 13.108], [4.559, 3.929, 8.946], [5.49, 5.084, 9.558], [3.598, 0.368, 7.51], [8.024, 10.09, 8.254], [1.685, 3.16, 10.104], [7.134, 6.792, 12.582], [4.524, 2.376, 5.82], [1.084, 0.961, 5.588], [5.212, 10.276, 5.504], [9.383, 9.387, 5.7], [9.574, 9.242, 10.778], [8.541, 2.471, 11.758], [7.831, 3.481, 14.216], [1.238, 4.073, 5.686], [2.177, 0.593, 8.298], [4.113, 4.438, 7.477], [6.305, 1.491, 13.203], [6.049, 7.687, 5.489], [5.364, 5.56, 14.062], [2.629, 0.649, 5.108], [8.369, 9.62, 9.749], [7.381, 1.343, 11.994], [6.734, 9.429, 7.49], [9.28, 9.691, 7.305], [1.032, 0.646, 7.176], [6.527, 4.06, 11.842], [4.152, 0.174, 12.966], [1.428, 6.627, 8.662], [10.432, 10.447, 5.007], [4.257, 4.004, 5.92], [10.183, 0.103, 11.465], [8.876, 5.254, 11.386], [1.619, 8.094, 9.392], [1.019, 2.59, 11.489], [0.467, 5.274, 8.318], [5.627, 6.763, 13.086], [9.067, 8.023, 11.716], [1.71, 0.691, 13.077], [6.55, 6.152, 5.803], [5.503, 9.806, 25.181], [7.969, 8.387, 23.838], [2.954, 9.93, 25.294], [4.341, 6.566, 20.656], [5.481, 6.81, 17.457], [0.154, 1.25, 23.202], [7.766, 3.1, 19.588], [10.476, 9.958, 25.337], [9.805, 1.383, 24.984], [9.695, 2.895, 15.886], [0.245, 8.279, 23.307], [2.608, 6.694, 17.864], [9.572, 4.721, 24.852], [8.59, 1.223, 18.109], [8.336, 6.495, 17.975], [1.496, 6.576, 21.588], [4.015, 4.744, 19.105], [0.294, 4.756, 23.235], [3.065, 6.587, 25.222], [7.993, 4.535, 23.668], [7.859, 10.284, 19.61], [0.569, 3.046, 25.131], [8.438, 6.413, 25.312], [6.725, 9.991, 23.611], [4.34, 8.386, 19.18], [6.393, 1.241, 19.558], [5.367, 4.952, 23.178], [8.101, 6.383, 20.26], [5.533, 1.331, 23.376], [5.35, 1.416, 21.242], [4.208, 8.269, 24.733], [1.898, 3.042, 23.605], [2.544, 3.05, 19.487], [2.721, 8.296, 23.318], [1.61, 9.993, 23.688], [6.542, 3.076, 21.363], [4.26, 1.083, 24.985], [0.253, 4.992, 21.174], [8.906, 4.468, 20.727], [9.63, 8.062, 24.889], [0.378, 6.473, 25.193], [5.343, 8.441, 23.038], [2.798, 4.834, 23.378], [5.928, 0.735, 16.695], [5.786, 1.773, 25.993], [0.282, 1.134, 20.981], [6.652, 6.578, 21.756], [8.656, 2.993, 25.693], [6.934, 6.361, 23.795], [10.45, 5.37, 17.992], [8.044, 0.903, 24.263], [1.29, 4.65, 19.464], [4.328, 4.97, 24.887], [5.285, 4.716, 21.117], [10.461, 6.059, 16.066], [10.183, 6.638, 19.596], [4.303, 10.121, 20.84], [3.484, 3.047, 25.056], [9.305, 6.854, 21.818], [1.21, 3.002, 21.473], [2.304, 0.981, 20.027], [5.557, 6.799, 25.169], [2.738, 1.178, 23.464], [1.692, 6.497, 23.624], [0.255, 8.154, 21.087], [5.11, 3.248, 15.573], [6.016, 4.326, 25.673], [9.238, 3.862, 18.242], [5.444, 8.32, 20.998], [6.788, 10.16, 21.565], [5.888, 3.639, 13.715], [6.845, 2.84, 24.754], [1.847, 2.988, 14.754], [3.992, 2.983, 20.998], [10.345, 4.365, 13.894], [0.36, 0.6, 16.689], [1.618, 8.662, 19.482], [3.099, 10.185, 17.745], [1.07, 4.85, 15.256], [6.544, 3.186, 17.881], [0.6, 2.118, 18.942], [2.346, 5.755, 14.648], [4.652, 6.754, 11.792], [5.631, 9.894, 12.703], [9.942, 1.749, 13.575], [9.658, 9.709, 20.255], [5.453, 8.373, 13.687], [8.869, 1.596, 20.593], [2.91, 1.797, 14.022], [7.469, 7.555, 15.547], [1.392, 4.19, 16.968], [1.22, 9.943, 21.708], [7.104, 8.239, 19.828], [6.668, 5.017, 19.695], [5.289, 2.261, 17.048], [7.65, 9.301, 17.66], [7.5, 10.206, 12.267], [2.922, 9.838, 19.368], [5.177, 9.16, 11.105], [0.182, 8.43, 9.972], [4.085, 6.509, 18.647], [10.076, 1.902, 17.412], [7.203, 7.646, 17.196], [3.745, 2.304, 18.063]]}, "structure_after_r2SCAN": {"cell_angstrom": [10.5, 10.5, 31.0], "elements": "Si Si O O Si O Si O Si Si O O O O O O Si O O Si O O Si O O O O O Si O O O O Si O O Si Si O O Si O Si Si O O Si Si O O O O O O Si O O O O O O O Si O O Si O Si Si O O Si O O O O O O Hf O Hf O O O Hf O O O O O O O Hf O O Hf O O O Hf O Hf Hf Hf Hf O Hf O Hf Hf O Hf O O O O O Hf O O Hf Hf O O Hf Hf O O O O O O O O O Hf Hf O O O Hf O Hf Hf O O O O O O Mo O O O O Mo O O O O Mo O O O O O Mo O O Mo O O Mo Mo Mo O", "tags": "01010000111000011101111001001111111001100001110001010110001110011110111022211112211121111122122211112122122121122121211221212111121112221121111211111111111111111111111111111111", "positions_angstrom": [[4.026, 0.804, 5.976], [7.98, 3.814, 11.314], [7.85, 9.579, 5.13], [7.597, 6.652, 9.887], [6.425, 9.243, 5.888], [7.815, 1.216, 8.344], [9.622, 6.257, 5.805], [5.628, 2.714, 8.624], [4.415, 7.777, 10.679], [0.425, 1.293, 12.453], [3.564, 0.929, 15.752], [0.784, 2.546, 5.285], [5.471, 4.987, 5.336], [0.204, 5.222, 5.105], [9.85, 6.064, 7.424], [5.234, 7.556, 9.294], [6.974, 2.191, 9.299], [2.094, 9.537, 8.826], [6.724, 6.075, 7.397], [6.297, 6.34, 8.964], [7.857, 3.495, 9.711], [3.227, 3.713, 9.926], [9.399, 2.954, 14.672], [9.876, 7.841, 5.458], [8.093, 5.905, 5.296], [2.841, 7.788, 10.48], [2.8, 4.302, 5.224], [1.184, 4.244, 7.298], [8.244, 6.625, 11.395], [6.528, 1.335, 10.606], [0.571, 4.279, 9.636], [1.867, 1.747, 9.315], [4.03, 2.786, 13.576], [4.552, 3.924, 8.951], [5.476, 5.084, 9.574], [3.598, 0.368, 7.51], [8.024, 10.09, 8.254], [1.67, 3.137, 10.13], [7.188, 6.672, 12.586], [4.524, 2.376, 5.82], [1.084, 0.961, 5.588], [5.212, 10.276, 5.504], [9.383, 9.387, 5.7], [9.594, 9.232, 10.835], [8.529, 2.33, 11.845], [7.857, 3.273, 14.458], [1.238, 4.073, 5.686], [2.177, 0.593, 8.298], [4.113, 4.438, 7.477], [6.25, 1.376, 13.241], [6.049, 7.687, 5.489], [5.442, 5.502, 14.159], [2.629, 0.649, 5.108], [8.423, 9.628, 9.755], [7.33, 1.243, 12.017], [6.734, 9.429, 7.49], [9.28, 9.691, 7.305], [1.032, 0.646, 7.176], [6.562, 3.94, 12.057], [4.167, 0.03, 13.48], [1.409, 6.632, 8.673], [10.432, 10.447, 5.007], [4.257, 4.004, 5.92], [10.189, 0.065, 11.612], [8.921, 5.13, 11.501], [1.651, 8.089, 9.414], [1.021, 2.547, 11.523], [0.467, 5.274, 8.318], [5.711, 6.69, 13.157], [9.094, 7.956, 11.712], [1.747, 0.691, 13.206], [6.55, 6.152, 5.803], [5.922, 9.8, 25.775], [8.388, 8.381, 24.433], [3.372, 9.924, 25.888], [4.756, 6.536, 21.3], [5.865, 6.785, 18.105], [0.569, 1.262, 23.793], [8.126, 3.072, 20.111], [10.895, 9.951, 25.931], [10.224, 1.377, 25.578], [9.69, 2.635, 16.241], [0.657, 8.261, 23.893], [2.976, 6.626, 18.508], [9.991, 4.714, 25.446], [9.051, 1.255, 18.688], [8.723, 6.514, 18.571], [1.907, 6.569, 22.166], [4.375, 4.723, 19.773], [0.711, 4.75, 23.825], [3.483, 6.581, 25.816], [8.412, 4.529, 24.262], [8.28, 10.295, 20.162], [0.987, 3.04, 25.725], [8.857, 6.407, 25.906], [7.143, 9.985, 24.205], [4.692, 8.338, 19.83], [6.801, 1.224, 20.13], [5.793, 4.925, 23.772], [8.486, 6.358, 20.86], [5.952, 1.325, 23.97], [5.783, 1.393, 21.837], [4.627, 8.263, 25.327], [2.317, 3.036, 24.199], [2.884, 3.029, 20.072], [3.14, 8.29, 23.912], [2.028, 9.987, 24.282], [6.953, 3.056, 21.944], [4.679, 1.077, 25.579], [0.646, 4.991, 21.758], [9.327, 4.442, 21.225], [10.049, 8.056, 25.483], [0.797, 6.467, 25.787], [5.76, 8.439, 23.639], [3.217, 4.828, 23.972], [6.077, 0.762, 17.213], [6.204, 1.767, 26.587], [0.653, 1.133, 21.553], [7.075, 6.594, 22.354], [9.074, 2.987, 26.287], [7.353, 6.355, 24.389], [10.747, 5.348, 18.577], [8.462, 0.897, 24.858], [1.63, 4.629, 19.976], [4.746, 4.964, 25.481], [5.659, 4.659, 21.713], [10.798, 5.981, 16.655], [10.573, 6.648, 20.179], [4.691, 10.121, 21.447], [3.903, 3.041, 25.65], [9.731, 6.783, 22.412], [1.62, 3.016, 22.053], [2.671, 0.988, 20.588], [5.975, 6.793, 25.763], [3.157, 1.172, 24.058], [2.11, 6.491, 24.218], [0.663, 8.147, 21.672], [5.407, 3.204, 15.948], [6.435, 4.32, 26.267], [9.478, 3.88, 18.719], [5.864, 8.309, 21.602], [7.19, 10.138, 22.149], [5.935, 3.557, 13.969], [7.264, 2.834, 25.348], [1.757, 2.8, 15.078], [4.399, 2.917, 21.574], [10.294, 4.34, 14.404], [0.823, 0.742, 17.216], [1.985, 8.684, 20.041], [3.61, 10.215, 18.404], [1.088, 4.63, 15.714], [6.819, 3.167, 18.408], [0.92, 2.138, 19.549], [2.441, 5.396, 15.1], [4.692, 6.749, 11.893], [5.614, 9.848, 12.896], [10.017, 1.789, 13.714], [10.053, 9.71, 20.87], [5.643, 8.278, 13.806], [9.238, 1.581, 21.17], [2.903, 1.656, 14.378], [7.78, 7.534, 16.166], [1.302, 3.797, 17.439], [1.641, 9.942, 22.294], [7.494, 8.223, 20.394], [7.044, 4.992, 20.288], [5.548, 2.334, 17.509], [7.986, 9.328, 18.227], [7.456, 10.119, 12.293], [3.317, 9.84, 20.002], [4.998, 9.225, 11.304], [0.253, 8.467, 10.054], [4.456, 6.488, 19.299], [10.478, 2.021, 17.892], [7.555, 7.649, 17.819], [3.995, 2.415, 18.51]]}, "run_times": ["melt and quench of 2 cells with the learned potential PET-MAD, 64 runs (176 atoms): 2,245 to 7,920 s each on 4 vCPUs (AMD EPYC, Intel Xeon).", "r²SCAN relaxation, 128 runs (176 atoms): 134 to 1,519 s each on 16 vCPUs (AMD EPYC, Intel Xeon).", "HSE06 single point, 4 runs (176 atoms): 613 to 1,022 s each on 16 vCPUs (AMD EPYC, Intel Xeon)."]}